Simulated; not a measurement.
{"formula": "InRhPuO6", "space_group": "P-31c", "property": "magnetic ground state among collinear orders", "method": {"name": "r²SCAN", "program": "dft", "known_error": "On compounds of Ce, Yb and the actinides in our tests, it told rightly whether a magnet has a net moment or is an antiferromagnet in 29 of 41, and gave moments to 30 of 43 that have no magnetic order."}, "notes": ["The moments are spins alone, and a site's is that within a sphere whose radius is about 0.4 of its atom's shortest bond.", "The values with spin–orbit coupling rest on a further run, with no atom moved and the spins started along c. All the others leave it out. A small change in an actinide's spin doesn't show that the coupling matters little.", "A partly filled 5f shell has several states in r²SCAN, and a calculation can end in one that is up to 0.1 eV per atom above the lowest, with another gap and another ranking of the magnetic orders.", "The moments on plutonium are the spins alone, without the orbital moment, which opposes the spin and is usually as large or larger. The real moments on plutonium, and their order, may be quite different, or they may vanish.", "r²SCAN puts the filled 5f levels of plutonium too high and the empty ones too low, so the real gap may be much wider than r²SCAN's, as it was by 1.5 to 2 eV in our tests of three dioxides.", "With spin–orbit coupling a gap in r²SCAN is usually too narrow, so it needn't be nearer the real one than the gap without."], "structure": {"cell": {"a": 5.211, "c": 9.488}, "sites": [["In", "2b", 0, 0, 0], ["Rh", "2c", "1/3", "2/3", 0.25], ["Pu", "2d", "2/3", "1/3", 0.25], ["O", "12i", 0.0109, 0.3491, 0.1306]], "relaxed_in": "r²SCAN", "starting_structure": "a calculated one from the Alexandria database"}, "values": {"magnetic_order": "antiferromagnetic", "kind_of_order_is_decided_in_this_method": false, "net_moment_μB_per_formula_unit": 0.0, "site_moments_μB": {"Rh": [0.11, -0.11], "Pu": [2.29, -2.29], "O": [0.08, -0.08]}, "with_spin_orbit": {"sizes_of_spin_moments_μB": {"Pu": 2.1}}, "without_it_on_the_same_k_points": {"sizes_of_spin_moments_μB": {"Pu": 2.29}}, "list_of_orders": null}, "ground_state": {"method": "r²SCAN", "program": "dft", "energy_above_hull_meV_per_atom": 99}, "notes_on_the_results": {"notes": ["The magnetic order is undecided, since the states that were compared may fill their orbitals differently. The values are for the one that ends lowest. Spins are parallel out to 5.21 Å, and opposed in all of the Pu–Pu pairs at 5.62 Å and in all at 7.66 Å. The spins form alternating (001) layers, 4.7 Å apart.", "This is the lowest state found from seven collinear starts. With the full k-points, and relaxed only where that promised a gain, this state lies 2.8 meV per Pu below parallel spins. Relaxing this order promised next to no gain, so its structure is the one to which the parallel start relaxed.", "The rougher runs and the final ones disagree, so the differences from parallel spins in the rougher runs aren't couplings of the spins, and the order is in doubt.", "A run with spin–orbit coupling can settle in several states, so it was started both afresh and from the saved density of a run without the coupling. The start from the density gives the values with the coupling, since it ended 93 meV per Pu atom below the fresh start, which had a gap of 0.11 eV. A further start, from very small moments on Pu, ended no lower. These starts can't rule out a still lower state. Each run that read the density was on the DFT code, and its time includes a repeat of the run that saved it."]}}